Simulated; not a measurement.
{"formula": "La4GaTeS2", "space_group": "P2/m", "property": "plasma frequency and Fermi velocity", "method": {"name": "r²SCAN+rVV10", "program": "The DFT code and BoltzTraP2 26.3.1", "known_error": "In our tests on 28 metals, its plasma frequencies missed the measured ones by 13% in the median and were mostly too high, most of all in the magnets Fe and FeSn, at 1.7 and 2.6 times the measured."}, "notes": ["BoltzTraP2 interpolated the bands from 5083 irreducible k-points. The sums over the Fermi surface are at 300 K, without spin–orbit coupling. The plasma frequency is Drude's, unscreened. All electrons are taken to have one mean free path λ, which isn't calculated. Correlations that make electrons heavier are left out."], "values": {"plasma_frequency_eV": 2.65, "rms_fermi_velocity_1e5_m_per_s": 3.82, "resistivity_times_mean_free_path_1e-16_ohm_m2": 28.9, "lowest_plasma_frequency_eV": 2.37, "highest_plasma_frequency_eV": 3.04, "resistivity_times_mean_free_path_along_best_axis_1e-16_ohm_m2": 23.4, "resistivity_times_mean_free_path_along_worst_axis_1e-16_ohm_m2": 37.7}, "structure": {"cell": {"a": 7.505, "b": 4.237, "c": 7.652, "beta": 108.59}, "sites": [["La", "2m", 0.2701, 0, 0.7704], ["La", "2n", 0.2642, 0.5, 0.2487], ["Ga", "1a", 0, 0, 0], ["Te", "1f", 0, 0.5, 0.5], ["S", "1e", 0.5, 0.5, 0], ["S", "1g", 0.5, 0, 0.5]], "relaxed_in": "r²SCAN+rVV10", "starting_structure": "a calculated one from the Alexandria database"}, "ground_state": {"method": "r²SCAN+rVV10", "program": "dft", "energy_above_hull_meV_per_atom": 68, "magnetic_order": "none"}, "notes_on_the_results": {"notes": ["The plasma frequency is 3.04 eV at 9° from [10−1], 2.51 along b and 2.37 at 7° from [101], with a root mean square of 2.65. On their own k-mesh, these sums have 0.53 states per eV and atom at the Fermi level.", "The resistivity times λ is 23.4 × 10⁻¹⁶ Ω m² at 10° from [10−1], 28.8 along b and 37.7 at 9° from [101], with a harmonic mean of 28.9."]}, "run_times": {"this_property": ["r²SCAN+rVV10 single point with band energies, 11 runs (8 atoms, 200 k-points): from 11 s (bands at 100 k-points) to 65 s (bands at 1,845 k-points) on 16 vCPUs, summing to 5.2 min.", "BoltzTraP2, band interpolation and Boltzmann transport, 4 runs (8 atoms, 5 bands): from 3 s (100 irreducible k-points) to 15 s (1,845 irreducible k-points) on 4 vCPUs (AMD EPYC), summing to 26 s.", "BoltzTraP2, band interpolation and Boltzmann transport (8 atoms, 5 bands, 5,083 irreducible k-points): 47 s on 32 vCPUs (AMD EPYC).", "Together these used 1.8 vCPU-hours."]}}